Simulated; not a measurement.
{"formula": "Ni2FeTe6", "space_group": "C2/m", "property": "electric field gradients and quadrupole couplings", "method": {"name": "r²SCAN+rVV10", "program": "our DFT code", "known_error": "In our tests on 74 crystals, none a known magnet or with a U, 83 quadrupole couplings lay typically 10% from the measured ones, but small ones can be far off, and in four salts with nearly degenerate d orbitals Fe's Mössbauer splittings were mostly 1.6 to 3 times too large."}, "notes": ["The gradients are for atoms at rest. Vzz is the tensor's principal value of largest size. A coupling is the size of eQVzz/h, for the isotope's tabulated quadrupole moment Q (Stone, IAEA, INDC(NDS)-0833, 2021). A site's number counts its element's sites in the structure's order.", "Spin–orbit coupling is left out, which can move the gradients at and beside Te. In our tests it moved some heavy elements' by next to nothing, and Bi's in Bi₂Se₃ by over half.", "The gradient at Ni is less sure than the known error says. In our repeats of gradients over 0.3 × 10²¹ V/m² that passed our other checks, our DFT code's and VASP's sizes differed by over a quarter at 17 of 48 sites of Ni and 12 of 44 of Ir, against 4% of all others.", "The gradients are those of the magnetic state, whose order, uneven filling of the orbitals or slight distortion can give a site a gradient or an asymmetry that the structure's symmetry forbids. Where it makes a site's atoms differ, the largest is given. An NQR line leaves out the hyperfine field of that order, which would split it.", "The remaining notes are on the crystal's structure and ground state.", "r²SCAN+rVV10 can give a metal moments that are too large, or that the real one lacks, and can choose the wrong order."], "caution": "Some of these results are doubtful; see the notes after them.", "structure": {"cell": {"a": 12.909, "b": 3.801, "c": 8.517, "beta": 96.96}, "sites": [["Ni", "4i", 0.3321, 0, 0.6683], ["Fe", "2a", 0, 0, 0], ["Te", "4i", 0.0323, 0, 0.3026], ["Te", "4i", 0.3017, 0, 0.3619], ["Te", "4i", 0.3631, 0, 0.9764]], "relaxed_in": "r²SCAN+rVV10", "starting_structure": "a calculated one from the Alexandria database"}, "values": {"sites": {"Ni": {"Vzz_1e21_V_per_m2": 1.35, "asymmetry": 0.31, "Vzz_axis": "at 65° to its shortest bond (to Te)", "isotope": "61Ni", "quadrupole_coupling_size_MHz": 5.3, "highest_NQR_line_MHz": 2.69}, "Fe": {"Vzz_1e21_V_per_m2": -9.89, "asymmetry": 0.32}, "Te1": {"Vzz_1e21_V_per_m2": -15.7, "asymmetry": 0.71}, "Te2": {"Vzz_1e21_V_per_m2": 9.56, "asymmetry": 0.07}, "Te3": {"Vzz_1e21_V_per_m2": 15.6, "asymmetry": 0.16}}}, "ground_state": {"method": "r²SCAN+rVV10", "program": "our DFT code", "energy_above_hull_meV_per_atom": 31, "magnetic_order": "antiferromagnetic"}, "notes_on_the_results": {"notes": ["At Ni, a coarser mesh of k-points changes the gradient by 6%.", "By Löwdin's projections, Ni's d orbitals hold 8.83 electrons, and dxy + dx²−y² − (dxz + dyz)/2 − dz² is −0.01, with z along the axis of Vzz. These counts move charge from anions to cations, so they compare only between sites with like neighbours, and to about 0.03 electron. A positive imbalance makes Vzz more positive, but uneven p orbitals, which aren't counted, often outweigh it.", "At Fe, Te1, Te2 and Te3, a coarser mesh of k-points may change the gradient by up to a quarter, or by 0.04 × 10²¹ V/m² where it is small."]}, "run_times": {"this_property": ["Our DFT code, r²SCAN+rVV10 single point with electric field gradients, 2 runs (18 atoms, spin-polarised): 1.9 min (216 k-points) and 4.3 min (480 k-points) on 16 vCPUs (Intel Xeon).", "Our DFT code, r²SCAN+rVV10 single point (18 atoms, 216 k-points, spin-polarised): 2.2 min on 16 vCPUs (Intel Xeon).", "Together these used 2.2 vCPU-hours."]}}